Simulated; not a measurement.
{"series": "Nb through sheets with a six-atom hole (one ring)", "what_changes": "the sheet", "about": "These values are gathered from the members' own records, and the series may have further members that aren't given here. A pair of members is compared in the methods that have both. The methods disagree on it if two put it in opposite orders, each by more than any stated margin, and it's otherwise too close to tell if one is within that margin. Signs are counted likewise. A percentage is null where the mean size is within the margin. Agreement between methods doesn't show that they're right.", "quantities": [{"quantity": "the barrier for one neutral atom to pass through, from where it lands on the upper face (0 where it falls into the opening; a low one can hide a deep trap, as it leaves out the energy to get away), in eV", "methods_and_checks": ["Plane-wave PAW DFT in our DFT code, on a neutral, free-standing sheet. r²SCAN+rVV10 (in TaS₂ and NbS₂, rev-vdW-DF2) relaxed the minima and paths, which the learned potential PET-MAD-S 1.6 proposed, and the other functionals are single points at its structures. The barriers are unchecked, as we found no measured one for a metal's passage through a known opening. Against related measurements, mostly on supported sheets or bulk crystals, r²SCAN+rVV10 missed two of our marks. Taking a top under the free atom's energy plus 0.3 eV as passable, it gave 4 of 5 reported outcomes (3 of them inferred with DFT's help), but not the only one that was blocked, Au at bilayer silica. For K on graphene it gave a binding 46% (0.46 eV) stronger, and a height just over 7% lower, than those on graphite, against marks of 25% and 7%. It met our marks on 6 bond lengths in graphene's holes (1.2% off on average; 4 are EXAFS fits of N-doped carbon powders) and on adatoms' sites and magnetism (5 of 6 right, but not Co's site). The search can miss a lower path or minimum. A second one, with other random starts and twice the effort, moved 5 of 58 random cases' barriers by over 0.1 eV: one down by 0.4 eV (53%), and four up by 8 to 14%. Another learned potential led DFT to a barrier over 0.1 eV lower in 2 of 27 (by 4 to 5%), and to such a deeper minimum in 1 of 28 (by 7% of its binding). Cells about twice as large moved 10 barriers by 0.05 eV on average (1.5% of their mean, but 45% of the smallest), and their binding energies by up to 7%, though the cases that depend most on the k-mesh weren't among them. In 4 cases VASP, on the same structures, differed by up to 0.02 eV in the barrier (at most 8%) and up to 0.13 eV in the binding energy (29% of that one)."], "members": [{"member": "graphene", "note": "From above the atom relaxes as far as it does from below, so no barrier was found on the way in. What holds it back is the depth of its minimum. In r²SCAN+rVV10 the opening holds the atom 7.8 eV more tightly than the perfect sheet does, so getting away costs more than passing.", "r²SCAN+rVV10": 0.0}, {"member": "monolayer h-BN", "note": "From above the atom relaxes as far as it does from below, so no barrier was found on the way in. What holds it back is the depth of its minimum. In r²SCAN+rVV10 the opening holds the atom 6.3 eV more tightly than the perfect sheet does, so getting away costs more than passing.", "r²SCAN+rVV10": 0.0}]}, {"quantity": "the atom's binding energy in the deepest minimum that was found at the opening with the sheet's atoms in their places, from the free atom (positive where it binds), in eV", "methods_and_checks": ["Plane-wave PAW DFT in our DFT code, on a neutral, free-standing sheet. r²SCAN+rVV10 (in TaS₂ and NbS₂, rev-vdW-DF2) relaxed the minima and paths, which the learned potential PET-MAD-S 1.6 proposed, and the other functionals are single points at its structures. The barriers are unchecked, as we found no measured one for a metal's passage through a known opening. Against related measurements, mostly on supported sheets or bulk crystals, r²SCAN+rVV10 missed two of our marks. Taking a top under the free atom's energy plus 0.3 eV as passable, it gave 4 of 5 reported outcomes (3 of them inferred with DFT's help), but not the only one that was blocked, Au at bilayer silica. For K on graphene it gave a binding 46% (0.46 eV) stronger, and a height just over 7% lower, than those on graphite, against marks of 25% and 7%. It met our marks on 6 bond lengths in graphene's holes (1.2% off on average; 4 are EXAFS fits of N-doped carbon powders) and on adatoms' sites and magnetism (5 of 6 right, but not Co's site). The search can miss a lower path or minimum. A second one, with other random starts and twice the effort, moved 5 of 58 random cases' barriers by over 0.1 eV: one down by 0.4 eV (53%), and four up by 8 to 14%. Another learned potential led DFT to a barrier over 0.1 eV lower in 2 of 27 (by 4 to 5%), and to such a deeper minimum in 1 of 28 (by 7% of its binding). Cells about twice as large moved 10 barriers by 0.05 eV on average (1.5% of their mean, but 45% of the smallest), and their binding energies by up to 7%, though the cases that depend most on the k-mesh weren't among them. In 4 cases VASP, on the same structures, differed by up to 0.02 eV in the barrier (at most 8%) and up to 0.13 eV in the binding energy (29% of that one)."], "members": [{"member": "graphene", "r²SCAN+rVV10": 9.0, "HSE06+rVV10": 9.12, "rev-vdW-DF2": 10.29, "RPBE": 9.38}, {"member": "monolayer h-BN", "r²SCAN+rVV10": 7.24, "HSE06+rVV10": 7.19, "rev-vdW-DF2": 7.52, "RPBE": 6.86}], "agreement": {"margin": 0.1, "all methods": {"on_each_member's_sign": {"agree": 2, "disagree": 0}, "on_each_pair's_order": {"agree": 1, "disagree": 0}}, "HSE06+rVV10 against r²SCAN+rVV10": {"on_each_member's_sign": {"agree": 2, "disagree": 0}, "on_each_pair's_order": {"agree": 1, "disagree": 0}, "mean_difference": 0.035, "mean_absolute_difference_as_percent_of_the_mean_size": 1.0, "mean_absolute_difference_in_changes_between_members_as_percent_of_their_mean_size": 9.7}, "rev-vdW-DF2 against r²SCAN+rVV10": {"on_each_member's_sign": {"agree": 2, "disagree": 0}, "on_each_pair's_order": {"agree": 1, "disagree": 0}, "mean_difference": 0.785, "mean_absolute_difference_as_percent_of_the_mean_size": 9.7, "mean_absolute_difference_in_changes_between_members_as_percent_of_their_mean_size": 57.4}, "RPBE against r²SCAN+rVV10": {"on_each_member's_sign": {"agree": 2, "disagree": 0}, "on_each_pair's_order": {"agree": 1, "disagree": 0}, "mean_difference": 0.0, "mean_absolute_difference_as_percent_of_the_mean_size": 4.7, "mean_absolute_difference_in_changes_between_members_as_percent_of_their_mean_size": 43.2}}}]}